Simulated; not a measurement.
{"formula": "ZnNiP2O7", "space_group": "P-1", "property": "Bader charges", "method": {"name": "r²SCAN+U (U = 2.4 eV on Ni), with Bader's analysis of the density", "program": "our DFT code", "known_error": "In our tests on over 100 crystals, our DFT code's and VASP's mean charges of an element differed by 0.01 e in the median, and by about 0.3 e at most, in perchlorates, where our DFT code's match a calculation with all the electrons."}, "notes": ["Sites are numbered by element in the order of the structure's list, and are given only where an element's atoms differ by 0.05 e or more.", "A Bader charge is not an oxidation state: in a salt it's usually smaller, and in an alloy it also counts how the atoms share the space.", "Our own script averages the atoms' charges, and gives any maximum of the density on a bond between two like atoms of a non-metal or metalloid to those atoms.", "The remaining notes are on the crystal's structure and ground state.", "In our tests on oxides of divalent Mn or Ni, the gap in r²SCAN with a U was mostly too narrow, by up to 1.8 eV.", "r²SCAN+U can choose the wrong magnetic order, or give one to a crystal that really has none."], "caution": "The crystal's structure or ground state is in some doubt; see the notes after the results.", "structure": {"cell": {"a": 5.489, "b": 6.316, "c": 7.317, "alpha": 82.45, "beta": 87.28, "gamma": 71.86}, "sites": [["Zn", "2i", 0.1785, 0.3452, 0.3424], ["Ni", "2i", 0.2354, 0.8379, 0.8037], ["P", "2i", 0.2699, 0.8046, 0.3901], ["P", "2i", 0.3083, 0.3134, 0.9058], ["O", "2i", 0.1098, 0.0463, 0.3272], ["O", "2i", 0.1099, 0.6457, 0.4289], ["O", "2i", 0.1395, 0.5494, 0.8334], ["O", "2i", 0.1902, 0.1324, 0.889], ["O", "2i", 0.4058, 0.3082, 0.0993], ["O", "2i", 0.4383, 0.7225, 0.2179], ["O", "2i", 0.438, 0.7923, 0.5545]], "relaxed_in": "r²SCAN+U (U = 2.4 eV on Ni)", "starting_structure": "a calculated one from the Materials Project"}, "values": {"mean_charges_e": {"Zn": 1.47, "Ni": 1.43, "P": 3.9, "O": -1.53}, "charges_of_unlike_sites_e": {"O1": -1.51, "O2": -1.51, "O3": -1.51, "O4": -1.53, "O5": -1.51, "O6": -1.63, "O7": -1.51}, "mean_basin_volumes_Å3": {"Zn": 9.1, "Ni": 10.1, "P": 2.7, "O": 13.6}}, "ground_state": {"method": "r²SCAN+U", "program": "our DFT code", "energy_above_hull_meV_per_atom": 16, "magnetic_order": "antiferromagnetic"}, "notes_on_the_results": {"notes": ["The remaining notes are on the crystal's structure and ground state.", "The crystal lies 16 meV per atom above another structure of this formula, one from the Materials Project in space group P2_1/c."]}, "run_times": {"this_property": ["Our DFT code, r²SCAN+U single point with Bader charges (44 atoms, 90 k-points, spin-polarised): 4.2 min on 16 vCPUs (AMD EPYC)."]}}